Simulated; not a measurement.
{"fragment": "Hf(CH3O)(MeCp)", "formula": "HfC7H10O", "abbreviations": {"MeCp": "methylcyclopentadienyl, C6H7"}, "face": "HfSi(210)", "about": "Part of a network of reactions for the thermal atomic layer deposition of HfSi on itself. The slab was cut from the crystal at rev-vdW-DF2's lattice (a = 6.878, b = 3.778, c = 5.234 Å), and is 6.0 Å thick, with its lowest 42% of atoms held and Si outermost. In rev-vdW-DF2 it had the lowest surface energy of 39 endings of 9 low-index faces that aren't polar, each in its smallest cell, at chemical potentials midway between those of the film's equilibria with its two neighbouring solids. In rev-vdW-DF2's tests of this slab with Cl, CO and an adatom, a finer k-mesh than the energies' moved an energy of adsorption by up to 0.004 eV (0.2%), a wider cell (where the site was the same) by 0.009 eV (0.5%), and more held layers by 0.07 eV (4.1%), where the percentages are of those energies' mean size.", "method": "Plane-wave PAW DFT. rev-vdW-DF2 made the structures and vibrations, from starts that learned potentials proposed, and r²SCAN+rVV10, optB88-vdW and RPBE are single points on those structures. optB88-vdW is close kin to rev-vdW-DF2, so their agreement shows little, and RPBE has no dispersion, so it binds large fragments too weakly. A star marks what is adsorbed. Each fragment is alone in its cell on a clean face, where a film that grows is crowded and rough. Energies are electronic, with no zero-point energy unless they say so. The slab is Hf24Si24, with its lowest 20 atoms held, in a cell of 1.07 nm² by 25 Å, with a dipole correction. Its k-mesh is 2×2 shifted for structures and 3×3 for energies, which are extrapolated from a Gaussian smearing of 0.2 eV. Each energy had a search for lower electronic states. rev-vdW-DF2's also tested for a magnet, and the other methods have spin only where it found one. Free molecules and solids were relaxed in rev-vdW-DF2 too, in cells and meshes of their own, and each method has one cutoff for them and the slab. Atoms count as bonded within 1.22 times the sum of their covalent radii plus 0.1 Å, and hollows of different stacking aren't told apart. Wavenumbers are with the slab held still, so by the reduced mass the stretch of a bond to one of its atoms is too low, by up to about half where that atom is much the lighter.", "search": "The learned potential PET-MAD relaxed 112 starts, which were made by docking it at random sites. It then tried 96 changes to the lowest. Another learned potential relaxed 144 more starts. DFT relaxed 5 of the proposed structures.", "known_errors": ["Against 9 binding energies of H, O and small molecules on Ru, Rh and Ir, derived from measurements, the mean absolute error was 0.33 eV (29% of the mean size) in rev-vdW-DF2, 0.49 (43%) in r²SCAN+rVV10, 0.33 (29%) in optB88-vdW and 0.29 (25%) in RPBE. In rev-vdW-DF2, all of them were too strong. RPBE's error is mostly that of NH₃ and two alkanes, which it binds too weakly or not at all. In rev-vdW-DF2, 7 differences between them of over 0.2 eV (0.61 on average) were 25% off, and 100% had the right sign. So rev-vdW-DF2 missed our pass mark (0.2 eV and 25%, with differences under 50% off and 85% right in sign). Trends between faces are barely tested. No measured case had a halogen, a precursor or a large ligand, or was on Mo or a compound.", "In all 26 whole reactions that were checked against tabulated enthalpies (of metal halides, carbonyls and RuO₄), all four methods put the way from the gaseous precursor to the film too far uphill, by a mean 1.6 to 1.9 eV a molecule (47% to 57% of the mean size). Their spread doesn't show this error, and how it's shared among the steps is unknown.", "A random 75 early fragments were searched again, about three times as hard and from another seed. In rev-vdW-DF2 that found a state over 0.1 eV lower (3% of a mean formation energy) in 6 of them, by at most 0.8 eV. The larger ones among them had had about 50 to 65 starts on PET-MAD, where later ones have 112."], "first_starts_that_became_something_else_on_PET-MAD": {"Hf(cyclo[C(CH3)CHCH(OCH3)CHCH])*": 3, "HfH(cyclo[C(CH3)CHCCHCH])(CH3O)*": 3}, "formation_energy_eV": {"reaction": "Hf(solid) + 7 CH4(g) + H2O(g) → Hf(CH3O)(MeCp)* + 10 H2(g)", "rev-vdW-DF2": 3.41, "r²SCAN+rVV10": 4.06, "optB88-vdW": 3.26, "RPBE": 5.78, "range": "2.52 eV, 61% of their mean size (0.80 eV without RPBE)", "signs": "agree"}, "in_rev-vdW-DF2": {"bonded": "Hf to 4 Hf and 2 Si; O to 1 Hf", "bonds_to_the_slab_Å": {"Hf1–Si(s)": [2.59, 2.76], "Hf1–Hf(s)": [3.11, 3.35, 3.56, 3.76], "O19–Hf(s)": [2.18]}, "own_bonds_Å": {"Hf1–C6": 2.52, "C2–C6": 1.5, "Hf1–C7": 2.49, "C6–C7": 1.42, "Hf1–C9": 2.48, "C7–C9": 1.43, "Hf1–C11": 2.5, "C9–C11": 1.41, "Hf1–C13": 2.48, "C6–C13": 1.44, "C11–C13": 1.43, "Hf1–O19": 2.06, "C15–O19": 1.43}, "bader_charge_e": 0.27, "bader_charges_e": {"Hf1": 1.58, "C2": 0.03, "C6": -0.11, "C7": -0.16, "C9": -0.17, "C11": -0.16, "C13": -0.26, "C15": 0.49, "O19": -1.22}, "work_function_eV": {"clean": 4.4, "with_it": 3.33}, "d_band_centre_of_the_bonded_atoms_when_clean_eV": 1.42, "largest_move_of_a_slab_atom_Å": 0.31, "wavenumbers_cm-1": "39 51 60 69 86 89 105 108 128 160 176 191 273 290 329 334 345 397 592 603 619 768 798 829 851 873 927 967 971 1009 1022 1027 1060 1127 1148 1192 1217 1325 1362 1375 1381 1413 1425 1431 1436 1438 1465 2906 2923 2925 2974 2978 2993 3007 3121 3126 3143", "poses_and_their_eV_above_it_on_the_structures_mesh": [["Hf to 4 Hf and 2 Si; O to 1 Hf", 0.0], ["Hf to 4 Hf and 2 Si; O to 1 Hf", 0.02], ["Hf to 3 Hf and 2 Si; O to 1 Hf", 0.04], ["Hf to 3 Hf and 2 Si; O to 1 Hf", 0.13], ["Hf to 3 Hf and 2 Si; O to 1 Hf", 0.15]], "structure_Å": "Hf1 0.00 0.00 1.56; C2 2.94 -0.22 3.54; H3 3.52 -0.83 4.26; H4 2.91 0.81 3.92; H5 3.51 -0.22 2.59; C6 1.57 -0.79 3.37; C7 0.39 -0.33 4.00; H8 0.34 0.53 4.68; C9 -0.70 -1.17 3.64; H10 -1.73 -1.08 3.97; C11 -0.19 -2.18 2.78; H12 -0.76 -2.99 2.34; C13 1.20 -1.92 2.57; H14 1.92 -2.62 2.10; C15 -0.20 3.00 2.87; H16 -0.95 3.79 2.71; H17 0.81 3.45 2.85; H18 -0.38 2.53 3.85; O19 -0.30 2.03 1.83; Si(s) -0.01 -0.22 -1.01; Hf(s) 2.40 1.00 -0.86; Hf(s) -1.53 -2.43 -0.86; Hf(s) -0.59 2.42 -0.30; Hf(s) 1.73 -2.15 -0.35; Si(s) -2.29 0.19 0.04"}, "run_times": ["a search for a fragment's poses with the learned potential PET-MAD (67 atoms): 1,001 s on 16 vCPUs (Intel Xeon).", "relaxations with a learned potential, and not DFT (67 atoms): 37 s on one shared H100.", "rev-vdW-DF2 relaxation of a slab, 6 runs (48 to 67 atoms): 69 to 669 s each on 16 vCPUs (AMD EPYC, Intel Xeon).", "rev-vdW-DF2 single point on a slab, with a search for lower electronic states, 4 runs (48 to 67 atoms): 46 to 256 s each on 16 vCPUs (AMD EPYC).", "r²SCAN+rVV10 single point on a slab, with a search for lower electronic states, 2 runs (48 to 67 atoms): 94 to 166 s each on 16 vCPUs (AMD EPYC).", "optB88-vdW single point on a slab, with a search for lower electronic states, 2 runs (48 to 67 atoms): 55 to 70 s each on 16 vCPUs (Intel Xeon).", "RPBE single point on a slab, with a search for lower electronic states, 2 runs (48 to 67 atoms): 33 to 44 s each on 16 vCPUs (AMD EPYC).", "rev-vdW-DF2 force constants of an adsorbate by finite differences in the DFT code, 4 runs (67 atoms): 353 to 828 s each on 16 vCPUs (AMD EPYC, Intel Xeon)."]}